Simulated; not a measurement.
{"formula": "LaY7O12", "space_group": "I2_12_12_1", "property": "vacancy", "of": {"defect": "O vacancy", "site": ["O", "8d", 0.146, 0.3711, 0.0971], "charge": 0}, "method": {"name": "r²SCAN supercell, relaxed in a fixed cell", "program": "dft", "known_error": "In 25 pure metals the vacancy's energy was 0.3 eV from the measured one on average and up to 1.1 eV off, and O's in twelve oxides 0.8 eV and up to 1.9; no alloy or metallic compound was checked, and of magnetic compounds only two oxides, whose O vacancies were 0.3 and 0.9 eV too high."}, "notes": ["It is in a supercell of 80 atoms that repeats every 10.7 Å.", "In the compound the chemical potential of O is at most its element's, and wherever it is lower, the vacancy costs less by as much.", "Only the neutral defect was calculated, though in a crystal with a gap a charged one may cost less.", "An element's sites are numbered in the order in which the structure lists them.", "The remaining notes are on the crystal's structure and ground state.", "The gap in r²SCAN is typically 20 to 30% too narrow, by our tests."], "structure": {"cell": {"a": 10.697, "b": 10.707, "c": 10.721}, "sites": [["La", "4c", 0, 0.25, 0.2214], ["Y", "4a", 0.2852, 0, 0.25], ["Y", "4a", 0.7786, 0, 0.25], ["Y", "4b", 0.25, 0.214, 0], ["Y", "4b", 0.25, 0.7178, 0], ["Y", "4c", 0, 0.25, 0.7172], ["Y", "8d", 0.0025, 0.4989, 0.9955], ["O", "8d", 0.0977, 0.141, 0.869], ["O", "8d", 0.104, 0.3658, 0.3765], ["O", "8d", 0.1289, 0.4001, 0.6432], ["O", "8d", 0.1335, 0.0897, 0.134], ["O", "8d", 0.1394, 0.1305, 0.5988], ["O", "8d", 0.146, 0.3711, 0.0971]], "relaxed_in": "r²SCAN", "starting_structure": "a guess, made by putting other elements into another crystal's structure, and relaxing or resizing it with learned potentials"}, "values": {"formation_energy_with_its_atom_put_in_its_element_eV": 6.93, "the_same_with_no_atom_moved_eV": 7.08, "element_as": "O₂ molecules", "change_of_net_moment_muB": 0.0}, "ground_state": {"method": "r²SCAN", "program": "dft", "energy_above_hull_meV_per_atom": 13, "magnetic_order": "none"}, "notes_on_the_results": {"notes": ["Of the sites that DFT relaxed, the cheapest is O6.", "Relaxing moves the nearest atoms: 3 Y by 0.08 Å outwards on average; 1 La by 0.01 Å outwards.", "The crystal's gap in r²SCAN is 4.31 eV, and the vacancy leaves 2.0 electrons in it, about 3.2 eV above the valence band.", "A learned potential (PET-OMat) gave DFT its first guesses, and found no other low minimum by pushing the atoms around this vacancy. Also relaxed: O5, 0.02 eV higher (its largest move is Y's 0.10 Å and its highest filled level lies about 3.1 eV above the valence band); O4, 0.03 eV higher (its largest move is La's 0.11 Å and its highest filled level lies about 3.2 eV above the valence band); O3, 0.05 eV higher (its largest move is Y's 0.08 Å and its highest filled level lies about 3.2 eV above the valence band); O2, 0.05 eV higher; O1, 0.05 eV higher."]}, "run_times": {"this_property": ["The learned potential PET-OMat, relaxations of a supercell with a vacancy (79 atoms, 6 defect positions): 47 s on 16 vCPUs (AMD EPYC).", "r²SCAN relaxation in a fixed cell, 8 runs (4 k-points): from 14 s (80 atoms, 5 steps) to 65 s (79 atoms, spin-polarised, 4 steps) on 16 vCPUs, summing to 3.7 min.", "r²SCAN single point, 25 runs: from 11 s (79 atoms, 4 k-points) to 2.7 min (79 atoms, 3×3×3 k-mesh, spin-polarised) on 16 vCPUs, summing to 23 min.", "r²SCAN single point (40 atoms, 2×2×2 k-mesh): 9 s on 4 vCPUs (AMD EPYC).", "Together these used 7.3 vCPU-hours.", "Its runs, timed or not, include those on the perfect crystal, but not any shared ones behind its element's energy."]}}